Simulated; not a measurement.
{"material": "amorphous Ni₅₂Hf₃₅Al₁₃", "nominal_atomic_percent": {"Al": 13.0, "Hf": 35.0, "Ni": 52.0}, "how_its_cells_were_made": "The learned potential PET-MAD-S 1.6 cooled 6 melts of about 100 atoms (starting temperature 2400 to 2700 K) at 26 to 29 K/ps, with its pressure corrected to DFT's, to 45% of their starting temperature, and then to 300 K in a few ps. VASP, in r²SCAN at one k-point, without spin, then relaxed each glass's atoms and volume at 0 K. So fast a quench leaves more disorder than a real glass has, and the composition may really crystallise or unmix.", "cell": "Number 2 of 6. One cell's values scatter about the glass's.", "atoms_in_the_cell": {"Al": 14, "Hf": 35, "Ni": 53}, "structure": {"method": "A learned potential's quench, relaxed in r²SCAN by VASP.", "cubic_cell_side_angstrom": 11.442, "positions_angstrom": {"Al": [[4.2, 11.37, 7.84], [0.28, 2.78, 6.01], [5.56, 2.31, 8.15], [4.97, 1.83, 11.24], [8.33, 7.67, 10.56], [5.03, 4.56, 0.22], [2.34, 11.14, 1.8], [11.25, 4.92, 0.75], [2.87, 10.35, 5.89], [3.62, 4.86, 3.93], [7.97, 2.27, 3.15], [7.23, 8.39, 5.63], [10.51, 8.07, 2.88], [9.11, 11.39, 2.81]], "Hf": [[1.14, 1.18, 9.57], [9.56, 4.15, 4.65], [3.63, 2.5, 2.27], [6.53, 5.93, 9.41], [1.42, 0.84, 4.2], [9.47, 9.76, 0.57], [2.2, 4.04, 10.55], [6.3, 9.44, 8.31], [10.07, 8.88, 5.58], [7.72, 1.01, 0.33], [3.61, 7.05, 0.31], [10.56, 10.17, 8.31], [0.35, 6.47, 4.94], [7.88, 7.25, 2.06], [8.14, 4.69, 0.37], [6.85, 11.17, 4.56], [3.38, 10.41, 10.5], [4.39, 1.49, 5.27], [1.58, 8.16, 9.05], [9.67, 0.69, 5.58], [6.16, 9.41, 0.0], [5.32, 8.74, 3.13], [11.22, 0.76, 1.13], [0.83, 3.93, 3.25], [8.25, 1.15, 8.55], [7.2, 2.77, 5.9], [10.38, 5.79, 9.51], [2.67, 3.31, 7.63], [3.69, 7.44, 5.55], [0.95, 8.69, 0.79], [6.38, 5.72, 4.79], [8.66, 6.01, 6.95], [3.76, 6.03, 8.25], [10.18, 2.82, 10.48], [1.79, 8.99, 3.7]], "Ni": [[5.73, 3.4, 3.79], [0.19, 3.46, 8.54], [10.07, 0.36, 10.28], [2.67, 4.89, 1.54], [8.17, 10.25, 9.84], [4.71, 7.98, 9.69], [4.59, 4.14, 6.07], [6.36, 0.45, 6.9], [2.48, 3.07, 5.03], [2.06, 1.09, 6.76], [0.65, 10.36, 10.53], [10.6, 1.85, 3.58], [6.35, 3.11, 1.47], [8.64, 8.18, 8.19], [11.08, 5.02, 6.81], [7.75, 4.7, 2.89], [1.14, 6.44, 10.91], [3.32, 7.02, 3.01], [4.61, 3.99, 9.41], [6.19, 6.83, 0.24], [0.99, 6.57, 2.23], [4.79, 11.24, 1.17], [6.85, 2.98, 10.28], [3.73, 8.86, 7.73], [1.83, 10.57, 8.19], [2.27, 5.33, 6.1], [5.16, 9.75, 5.79], [8.42, 9.21, 3.62], [5.81, 7.16, 7.14], [1.02, 2.86, 1.01], [5.96, 0.25, 9.71], [3.47, 9.17, 1.52], [10.18, 7.11, 0.65], [8.81, 6.8, 4.47], [9.5, 3.12, 7.08], [10.63, 8.3, 10.02], [7.05, 10.43, 2.04], [10.89, 1.25, 7.76], [10.09, 5.63, 2.69], [11.26, 10.48, 3.17], [8.26, 10.33, 6.87], [1.43, 8.44, 6.36], [3.91, 10.98, 3.64], [3.58, 1.63, 9.35], [9.84, 3.17, 1.7], [8.44, 4.12, 8.95], [5.42, 5.66, 2.33], [6.42, 4.61, 7.41], [2.65, 1.3, 0.18], [5.86, 1.1, 2.78], [0.42, 10.73, 5.99], [1.32, 5.63, 8.44], [10.99, 7.42, 7.54]]}}, "density": {"method": "The volume that VASP's r²SCAN gave after the learned potential's quench.", "known_error": "Against 31 measured amorphous metals it was 3% high on average, and its root-mean-square error in a change was 9%.", "g_per_cm3": 10.8}, "resistivity": {"method": "Calculated by the Kubo–Greenwood formula, in r²SCAN without spin, by our plane-wave PAW DFT code, at 500 eV on a shifted 3×3×3 mesh. The formula's delta function is broadened to a half-width of 0.1 eV at 1/e of its height. The conductivity is averaged over the axes. The structure is VASP's relaxed one, with no thermal motion, so the temperature enters only by the Fermi function. Spin–orbit coupling, localisation beyond the cell, and a real sample's impurities, voids and surfaces are left out.", "known_error": "It narrowly missed our bar on 93 measured amorphous metals with under 40% of Mn, Fe and Co. It was about 10% low on average, and the root-mean-square error of the logarithm was 26% (32% among films), against 53% for one constant. By a split made afterwards, the 71 that are based on transition metals give 21% against 28%, with 83% of clearly different pairs in the right order, where our bar is 85%. All ten that measure over 300 µΩ cm came out at 0.4 to 0.7 of that. Only one of the 93 held nitrogen, and none was a boride or phosphide of an early transition metal.", "at_300_k_microohm_cm": 175.0, "at_other_broadenings_microohm_cm": {"0.05 eV": 176.0, "0.2 eV": 180.0, "0.4 eV": 175.0}, "notes_on_the_results": {"cautions": ["Among the checked alloys that were calculated at 100 to 200 µΩ cm, one constant did as well as this method (22%), so a small difference from another such alloy may not be real."]}}, "density_of_states": {"method": "Our sums over the same levels, in r²SCAN without spin, by our plane-wave PAW DFT code, each broadened by exp(−x²/s²) with s = 0.15 eV, and counting both spins.", "known_error": "It wasn't checked against measurements. A measured Sommerfeld coefficient is larger than the bare one, by the electrons' coupling to vibrations and spins.", "at_the_fermi_level_per_ev_and_atom": 0.64}, "run_times": ["r²SCAN ground state and Kubo–Greenwood sums in our DFT code (102 atoms): 402 s on 16 vCPUs (AMD EPYC)."]}